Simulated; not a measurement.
{"formula": "YZrCu4", "space_group": "Pmmm", "property": "orbital make-up of the electronic states", "method": {"name": "r²SCAN, with Löwdin's projections of the states", "program": "our DFT code", "known_error": "In our tests on 61 crystals, our DFT code and VASP agreed within 0.05 eV on a centre and 1 point on a share nine times in ten, but another choice of orbitals often changes a share by 10 to 60% of itself, and typically moves a centre by 0.1 eV, or by 0.3 for an early metal's d and 0.7 for a metal's p."}, "notes": ["Our DFT code projects the states on free atoms' orbitals, made orthogonal by Löwdin's method, and our own script averages over energy, so counts and shares are approximate.", "A shell's centre is the mean energy of the middle 80% of its filled states, over all its element's atoms, and its marks are the means around their 10% and 90% points. Its count includes its share of the bonds, so a formally empty shell has one too.", "Energies are from the Fermi level, and states are counted down to −12 eV, or −17 for Y 4d and Zr 4d. A shell may have gaps between its marks, so its centre is a mean and needn't be a level. Weight in a distant band can pull a mark far out, and the centre too.", "Densities of states are of both spins, and are converged to about 5%, except beside narrow peaks and in dips. Those at the Fermi level are averaged over about 0.1 eV, so beside a steep edge they take in its tail.", "The rest of the states lies in shells that aren't named, such as most elements' outer s, or in no orbital, as between the atoms. Most metals' empty p shells aren't projected on, so their neighbours' counts and shares take in part of that weight.", "The d shell of Y is wide enough to take in part of the neighbours' states, so its weight in the filled states and at the Fermi level can be too high."], "values": {"filled_shells": {"Y 4d": {"electrons_per_atom": 2.4, "centre_eV": -2.37, "lower_mark_eV": -4.9, "upper_mark_eV": -0.3}, "Zr 4d": {"electrons_per_atom": 3.2, "centre_eV": -2.12, "lower_mark_eV": -4.7, "upper_mark_eV": -0.2}, "Cu 3d": {"electrons_per_atom": 9.7, "centre_eV": -3.26, "lower_mark_eV": -4.1, "upper_mark_eV": -2.3}}, "states_at_the_fermi_level_per_eV_per_atom": 0.65, "mean_states_per_eV_per_atom_in_ranges_from_the_fermi_level": {"−1.5 to 0 eV": 0.52, "−0.3 to 0 eV": 0.64, "0 to 0.3 eV": 0.61, "0 to 1.5 eV": 0.69}, "shares_at_the_fermi_level_percent": {"Zr 4d": 39, "Y 4d": 23, "Cu 3d": 10, "the rest": 29}, "states_at_the_fermi_level_per_eV_per_atom_of_its_element": {"Y 4d": 0.89, "Zr 4d": 1.5, "Cu 3d": 0.093}}, "structure": {"cell": {"a": 3.207, "b": 4.224, "c": 7.325}, "sites": [["Y", "1a", 0, 0, 0], ["Zr", "1g", 0, 0.5, 0.5], ["Cu", "2s", 0.5, 0, 0.3385], ["Cu", "2t", 0.5, 0.5, 0.1732]], "relaxed_in": "r²SCAN", "starting_structure": "a calculated one from the Alexandria database"}, "ground_state": {"method": "r²SCAN", "program": "our DFT code", "energy_above_hull_meV_per_atom": 66, "magnetic_order": "none"}, "notes_on_the_results": {"notes": ["Within 1.5 eV of the Fermi level the density of states, per eV and atom and averaged over about 0.1 eV, is highest (0.89) at +0.50 eV. Within 1.5 eV of the Fermi level it is lowest (0.37) at −1.25 eV."]}, "run_times": {"this_property": ["Our DFT code, r²SCAN single point with density of states (6 atoms, 495 k-points, 2,880-point k-mesh for the density of states): 18 s on 16 vCPUs (AMD EPYC)."]}}